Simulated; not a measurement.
{"formula": "K2CdPdF6", "space_group": "Fm-3m", "property": "effective masses", "method": {"name": "r²SCAN without spin–orbit coupling or phonons, as the bare bands' conductivity masses, averaged over each edge's carriers at 300 K", "program": "The DFT code and BoltzTraP2 26.3.1", "known_error": "We have no test on magnets, whose masses depend strongly on the functional."}, "notes": ["The distance to the next band is the least at one k-point, among the states within 0.1 eV of the edge.", "The masses are averaged over magnetic domains.", "The moments are held in their order, which a real crystal may have lost at 300 K. Another order, even of nearly the same energy, can halve or double a heavy mass.", "The remaining notes are on the crystal's structure and ground state.", "r²SCAN can choose the wrong magnetic order, or give one to a crystal that really has none."], "caution": "Some of these results are doubtful; see the notes after them.", "values": {"electron_mass_mₑ": 1.9, "electron_density_of_states_mass_mₑ": 2.0, "effective_density_of_conduction_states_at_300_K_per_cm3": 7e+19, "distance_to_the_next_conduction_band_of_its_spin_eV": 0.34, "hole_mass_mₑ": 1.2, "hole_density_of_states_mass_mₑ": 2.5, "effective_density_of_valence_states_at_300_K_per_cm3": 9.9e+19, "distance_to_the_next_valence_band_of_its_spin_eV": 0.5}, "structure": {"cell": {"a": 8.674}, "sites": [["K", "8c", 0.25, 0.25, 0.25], ["Cd", "4a", 0, 0, 0], ["Pd", "4b", 0.5, 0.5, 0.5], ["F", "24e", 0.252, 0, 0]], "relaxed_in": "r²SCAN", "starting_structure": "a calculated one from the Alexandria database"}, "ground_state": {"method": "r²SCAN", "program": "dft", "energy_above_hull_meV_per_atom": 40, "magnetic_order": "antiferromagnetic"}, "notes_on_the_results": {"notes": ["The gap of these bands, 1.61 eV, is well under HSE06's, 3.25, so their edges may be other states than the real ones, or have other shapes.", "The magnetic cell is twice as large as the crystal's primitive cell. That folds the bands, so the next band can be the same one, brought from another wavevector.", "The remaining notes are on the crystal's structure and ground state.", "Without a U, the gap in r²SCAN of a compound with moments on an open d shell can be several times too narrow."]}, "run_times": {"this_property": ["r²SCAN single point with band energies, 6 runs (20 atoms, 108 k-points, spin-polarised): from 6 s (bands at 1 k-point) to 65 s (bands at 320 k-points) on 16 vCPUs, summing to 3.5 min.", "BoltzTraP2, band interpolation and Boltzmann transport (20 atoms, 6 bands, 259 irreducible k-points): 3 s on 4 vCPUs (Intel Xeon).", "Together these used 57 vCPU-minutes."]}}